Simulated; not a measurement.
{"formula": "La2Hf2O7", "space_group": "Fd-3m", "property": "vacancy", "of": {"defect": "La vacancy", "charge": 0}, "method": {"name": "r²SCAN supercell, relaxed in a fixed cell", "program": "dft", "known_error": "In 25 pure metals the vacancy's energy was 0.3 eV from the measured one on average and up to 1.1 eV off, and five vacancies other than O's in compounds with a gap were 0.2 to 1.1 eV too low; no alloy or metallic compound was checked, and of magnetic compounds only two oxides, whose O vacancies were 0.3 and 0.9 eV too high."}, "notes": ["It is in a supercell of 88 atoms that repeats every 10.8 Å.", "In the compound the chemical potential of La is at most its element's, and wherever it is lower, the vacancy costs less by as much.", "Only the neutral defect was calculated, though in a crystal with a gap a charged one may cost less.", "The values leave out spin–orbit coupling.", "The remaining notes are on the crystal's structure and ground state.", "The gap in r²SCAN is typically 20 to 30% too narrow, by our tests."], "caution": "Some of these results are doubtful; see the notes after them.", "structure": {"origin_choice": 2, "cell": {"a": 10.773}, "sites": [["La", "16c", 0, 0, 0], ["Hf", "16d", 0.5, 0.5, 0.5], ["O", "8a", 0.125, 0.125, 0.125], ["O", "48f", 0.42, 0.125, 0.125]], "relaxed_in": "r²SCAN", "starting_structure": "a calculated one from the Materials Project"}, "values": {"formation_energy_with_its_atom_put_in_its_element_eV": 13.58, "the_same_with_no_atom_moved_eV": 15.63, "element_as": "double hcp La (space group P6_3/mmc)", "change_of_net_moment_muB": 1.0}, "ground_state": {"method": "r²SCAN", "program": "dft", "energy_above_hull_meV_per_atom": 0, "magnetic_order": "none"}, "notes_on_the_results": {"notes": ["Relaxing moves the nearest atoms: 8 O by between 0.86 Å inwards and 0.31 Å outwards. That counts only the distance from the site, and the whole move is up to 1.61 Å. The distances that shorten by 0.4 Å or more, to under 3.6 Å, are 1 O–O from 2.78 to 1.34 Å, 1 La–O from 4.34 to 3.40 Å, 1 Hf–O from 4.64 to 3.36 Å, 1 O–O from 3.84 to 3.04 Å, 1 O–O from 4.49 to 3.31 Å and 1 O–O from 4.66 to 3.54 Å.", "The crystal's gap in r²SCAN is 4.76 eV, and the vacancy leaves 1.0 empty states in it, about 1.0 eV above the valence band, and 2.0 empty states in it, about 4.3 eV above the valence band.", "Many real oxides, nitrides and halides trap a hole on one or two anions beside a cation's vacancy, and a functional without exact exchange tends to spread it. So such a vacancy's empty levels may lie much deeper in the gap, and nothing here shows that it is a shallow acceptor.", "A learned potential (PET-OMat) gave DFT its first guess. It also pushed the atoms around this vacancy to look for other minima, and the lowest that it reached in that way led DFT to the form that counts. Such a search can miss a still lower one. Three further starting structures for DFT had a new bond between two of the vacancy's anions. Those gave no clearly lower form. Also relaxed: the same site from a starting structure with bonded anions, 0.12 eV higher (its largest move is O's 1.60 Å and its shortest new contact is O–O at 1.33 Å); the same site from a starting structure with bonded anions, 0.22 eV higher (its largest move is O's 0.80 Å and its shortest new contact is O–O at 1.33 Å); the same site from its first guess, 0.37 eV higher (its largest move is O's 0.28 Å); the same site from a starting structure with bonded anions, 0.46 eV higher.", "The remaining notes are on the crystal's structure and ground state.", "Learned potentials relaxed some other structures of this formula and put them higher, and DFT didn't calculate them, so one may still be lower."]}, "run_times": {"this_property": ["The learned potential PET-OMat, relaxations of a supercell with a vacancy (87 atoms, 1 defect position): 54 s on 16 vCPUs (Intel Xeon).", "r²SCAN relaxation in a fixed cell, 11 runs (4 k-points): from 23 s (87 atoms, 5 steps) to 98 s (87 atoms, spin-polarised, 8 steps) on 16 vCPUs (AMD EPYC), summing to 11 min.", "r²SCAN single point, 13 runs (87 atoms, spin-polarised): from 24 s (4 k-points) to 3.6 min (3×3×3 k-mesh) on 16 vCPUs (AMD EPYC), summing to 13 min.", "r²SCAN single point, 2 runs (22 atoms): 6 s (16 k-points) and 12 s (108 k-points) on 4 vCPUs (Intel Xeon 6975P-C).", "Together these used 6.8 vCPU-hours.", "Its runs, timed or not, include those on the perfect crystal, but not any shared ones behind its element's energy."]}}